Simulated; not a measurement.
{"formula": "Na3HPo", "space_group": "Pm-3m", "property": "relaxed structure and formation energy", "method": {"name": "r²SCAN", "program": "our DFT code", "known_error": "On compounds other than oxides and halides in our tests, it missed measured formation enthalpies by 0.06 eV per atom and volumes by 1.6% on average."}, "notes": ["A learned potential took the relaxation's first steps, and DFT finished it. No distortion of lower symmetry was looked for, except any that an order of spins or orbitals brings, so the crystal may be unstable against one.", "The values with spin–orbit coupling rest on a further run, with no atom moved. All the others leave it out. In our tests on six compounds, our DFT code and VASP differed by 0.01 eV per atom on average in the coupling's effect on the formation energy.", "The hull is built from a list of measured and predicted phases of these elements, in the same method. Most of those were relaxed by a learned potential and then loosely by DFT, which in a few left the potential's cell as it was.", "Without spin–orbit coupling, which lowers free atoms of Tl, Pb, Bi and Po, the cohesive energy is too high.", "The density takes Po's mass number as 209.", "The formation energy leaves out zero-point energy, which matters with so much hydrogen.", "Our list of phases has no other structure of this formula, so none was compared.", "Nearly all the compounds of Po from which the hull is built are copies of like elements' compounds, so a missing competing phase is likelier than usual.", "Polonium has no stable isotope, so this crystal is radioactive.", "Without spin–orbit coupling, the gap in r²SCAN of a compound of Pb, Bi or Po can be far wider than the real one, as it is in PbTe and Bi₂Te₃.", "With spin–orbit coupling a gap in r²SCAN is usually too narrow, so it needn't be nearer the real one than the gap without."], "structure": {"cell": {"a": 4.81}, "sites": [["Na", "3c", 0, 0.5, 0.5], ["H", "1b", 0.5, 0.5, 0.5], ["Po", "1a", 0, 0, 0]], "relaxed_in": "r²SCAN", "before_relaxation": {"source": "a guess, made by putting other elements into another crystal's structure, with its cell estimated from like compounds, by learned potentials and a fit to DFT's volumes", "space_group": "Pm-3m", "cell": {"a": 4.796}, "sites": [["Na", "3c", 0, 0.5, 0.5], ["H", "1b", 0.5, 0.5, 0.5], ["Po", "1a", 0, 0, 0]]}}, "values": {"formation_energy_eV_per_atom": -0.713, "energy_above_hull_meV_per_atom": 0, "cohesive_energy_eV_per_atom": 2.26, "band_gap_eV": 2.65, "gap_is_direct": false, "least_direct_gap_eV": 2.86, "density_g_per_cm3": 4.16, "volume_Å3_per_atom": 22.26, "magnetic_order": "none", "formation_energy_with_spin_orbit_eV_per_atom": -0.664, "band_gap_with_spin_orbit_eV": 2.22, "least_direct_gap_with_spin_orbit_eV": 2.22, "dimensions_of_bonding": 3, "is_polar": false, "nearest_neighbours_Å": {"Na–H": 2.4, "Na–Po": 3.4}, "neighbours": {"Na": "2 H at 2.40 Å (180° apart), 8 Na at 3.40 Å and 4 Po at 3.40 Å", "H": "6 Na at 2.40 Å [HNa₆ octahedron]", "Po": "12 Na at 3.40 Å [cuboctahedron]"}, "lowest_mixture_of_other_formulas": [{"formula": "Na2Po", "space_group": "Fm-3m", "share_of_atoms": 0.6, "formation_energy_eV_per_atom": -0.976, "structure_is_by_analogy": true}, {"formula": "NaH", "space_group": "Fm-3m", "share_of_atoms": 0.4, "formation_energy_eV_per_atom": -0.288, "structure_is_from": "the Materials Project"}], "energy_above_that_mixture_meV_per_atom": -12}, "notes_on_the_results": {"notes": ["The formation energy is relative to bcc Na, H₂ molecules and simple cubic Po.", "The relaxed crystal is itself among the listed phases, one built by analogy with a form of Na₃HTe.", "No moments survive from a start with parallel spins.", "The band gap is indirect, from M to X. The least direct gap lies at X."]}, "run_times": {"relaxation_and_ground_state": ["The learned potential PET-MAD, first guess at the structure, which DFT may not use (5 atoms): 17 s on 4 vCPUs (Intel Xeon).", "Our DFT code, r²SCAN single point, 3 runs (5 atoms): from 2 s (54 k-points) to 6 s (5×5×5 k-mesh, spin-polarised) on 4 vCPUs (Intel Xeon), summing to 12 s.", "Our DFT code, r²SCAN relaxation (5 atoms, 5×5×5 k-mesh, 5 steps): 10 s on 4 vCPUs (Intel Xeon).", "Our DFT code, r²SCAN single point with band energies, 2 runs (5 atoms, 5×5×5 k-mesh): 2 s (bands at 16 k-points) and 5 s (bands at 36 k-points) on 4 vCPUs (Intel Xeon).", "Our DFT code, r²SCAN+SOC single point with band energies (5 atoms, 54 k-points, bands at 9 k-points): 11 s on 4 vCPUs (Intel Xeon).", "Our DFT code, r²SCAN+SOC single point with band energies (5 atoms, 54 k-points, with a search for the band edges over many further k-points): 13 s on 16 vCPUs (Intel Xeon).", "Together these used 7.3 vCPU-minutes."]}}